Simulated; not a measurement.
{"formula": "CaCuMg6O8", "space_group": "P4/mmm", "property": "magnetic ground state among collinear orders", "method": {"name": "r²SCAN+U (U = 3 eV on Cu)", "program": "dft", "known_error": "It can choose the wrong order, or give one to a crystal that really has none, and on three antiferromagnets of divalent Cu in our tests, r²SCAN with a U made the strongest coupling 1.3 to 1.9 times the measured one. Its competing phases and elements may have used any of our builds. Put on one zero, their energies agreed within 0.13 meV per atom in nine of ten, but about one magnetic run in fifty ended in another state."}, "notes": ["The moments are spins alone, and a site's is that within a sphere whose radius is about 0.4 of its atom's shortest bond.", "A label such as O3 counts that element's sites, in the structure's order.", "In our tests on ten oxides and oxychlorides of divalent Cu, the gap in r²SCAN with a U missed measured ones by 0.4 eV on average, and was from 1.0 too narrow to 0.4 too wide."], "caution": "Some of these results are doubtful; see the notes after them.", "structure": {"cell": {"a": 4.359, "c": 8.415}, "sites": [["Ca", "1a", 0, 0, 0], ["Cu", "1b", 0, 0, 0.5], ["Mg", "1c", 0.5, 0.5, 0], ["Mg", "1d", 0.5, 0.5, 0.5], ["Mg", "4i", 0, 0.5, 0.2592], ["O", "2e", 0, 0.5, 0.5], ["O", "2f", 0, 0.5, 0], ["O", "2g", 0, 0, 0.2679], ["O", "2h", 0.5, 0.5, 0.2503]], "relaxed_in": "r²SCAN+U (U = 3 eV on Cu)", "starting_structure": "a calculated one from the Alexandria database"}, "values": {"magnetic_order": "antiferromagnetic", "kind_of_order_is_decided_in_this_method": true, "net_moment_μB_per_formula_unit": 0.0, "site_moments_μB": {"Cu": [0.68, -0.68], "O3": [0.07, -0.07]}, "list_of_orders": [{"order": "the ground state's order (spins opposed in all of the Cu–Cu pairs at 4.36 Å and all at 8.42 Å)", "energy_meV_per_magnetic_atom": -16.2}, {"order": "spins opposed in half of the Cu–Cu pairs at 4.36 Å and all at 8.42 Å", "energy_meV_per_magnetic_atom": -15.5}, {"order": "spins opposed in all of the Cu–Cu pairs at 4.36 Å and none at 8.42 Å", "energy_meV_per_magnetic_atom": -14.7}, {"order": "spins opposed in half of the Cu–Cu pairs at 4.36 Å and none at 8.42 Å", "energy_meV_per_magnetic_atom": -13.9}, {"order": "parallel spins", "energy_meV_per_magnetic_atom": 0}]}, "ground_state": {"method": "r²SCAN+U", "program": "dft", "energy_above_hull_meV_per_atom": 92}, "notes_on_the_results": {"notes": ["By their coarse meshes of k-points, the list's energies can be several meV off.", "Spins are opposed in all of the Cu–Cu pairs at 4.36 Å and in none at 6.16 Å. The spins form alternating (111) layers, 2.9 Å apart. The pairs that O bridges at over 140° are Cu–O–Cu at 4.36 Å (180°), all opposed.", "This is the lowest state found from seven collinear starts. The list's distances and energies, per Cu, are from rougher runs with fewer k-points, on the structure relaxed from parallel spins. With the two compared states relaxed and with the full k-points, this state lies 16.4 meV per Cu below parallel spins. The list leaves out further states, from −1.6 up. In the list, the state at 0 is a metal.", "The electrons with a U may settle in several states, and this is the lowest that a search found in this cell."]}}